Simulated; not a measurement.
{"material": "amorphous SiO₂/largely crystalline HfO₂ with an oxide layer of Hg, at 10.9×10¹⁴ cations/cm²", "family": "thinner and thicker dipole layers between amorphous silica and largely crystalline hafnia", "design": {"dopant": "Hg", "codopant": null, "share": 50, "cations": 12}, "added_cations_1e14_per_cm2": {"Hg": 10.88}, "method": "Learned potentials made this structure. NEP89 quenched the two films, and PET-MAD relaxed them, and then, with every mass set to 25 u, melted the middle of the stack at 5000 K, held it at 3200 K for 4.5 ps, cooled it to 1400 K in 9 ps and then to 100 K, and relaxed it. r²SCAN at 500 eV (PAW, Γ point, dipole correction) then relaxed it for up to 12 steps, towards 0.12 eV/Å. Atoms tagged 0 stayed where the potentials put them, and those tagged 2 moved as one body. The undoped stacks' and crystalline oxides' values were calculated beforehand in the DFT code, with the same PAW files. A threshold shift is the vacuum step of a blank, which is the same stack with a layer of HfO₂, less this stack's. The blank's layer has as many cations as this one. What HSE06 adds to the blank is taken from a blank with eight. No cell was tested for whether bonds still join the silica to the hafnia.", "check_against_measurements": "At this dose the method failed its check. With La, Al and Y, mean shifts from the blank were 0.37 V off, where predicting no shift gives 0.29, though the three came out in the measured order. From the stack with no layer, which wasn't the check's zero, they were 0.20 V off. The measured values were interpolated or scaled from other doses, and the other elements and quantities are unchecked at this one. No measured shift was compared for Hg.", "limits": "There is no silicon channel, gate metal or fixed charge, and the layer was put at the interface by hand. The potentials have no explicit long-range electrostatics. PET-MAD's energies favour large dipoles more than r²SCAN's do, so it probably exaggerates differences between layers. The slab's free faces can set its gap. The melt's height is fixed by an assumed volume for each oxide, which the added thickness mostly repeats.", "note": "This is one small glass. Its step scatters from glass to glass by 0.6 to 1.2 V, depending on the layer, so only the mean of many is a prediction. A state's shares are as the DFT code divides it among the atoms, and another division would give other shares.", "zero_of_the_shifts": "The blank only adds HfO₂ to HfO₂, which should shift nothing, yet its vacuum step lies 0.41 ± 0.05 V from that of the stack with no layer, for an unknown cause. So the zero of these shifts is unsure by about that much, and those from the blank were mostly more negative than the measured ones.", "r2SCAN": {"vacuum_step_hafnia_less_silica_eV": 0.07, "slab_gap_eV": 1.965, "highest_filled_state_shares": {"O": 0.95, "Si": 0.0, "Hf": 0.05, "Hg": 0.0}, "lowest_empty_state_shares": {"O": 0.52, "Si": 0.02, "Hf": 0.03, "Hg": 0.44}, "threshold_shift_V": -2.008, "largest_force_left_eV_per_angstrom": 0.17, "dopants": {"Hg": {"effective_coordination_number": 2.21, "oxygen_bond_angstrom": 2.046, "share_of_its_oxygens_on_Si": 0.4, "share_of_its_oxygens_on_Hf": 0.5}}, "Si_O_Si_bridges": 42, "oxygens_on_one_Si": 12, "O_O_bonds": 0}, "structure_from_the_learned_potentials": {"cell_angstrom": [10.5, 10.5, 31.0], "elements": "O O Si O O O O Si O O O Si O O O Si O Si Si O O O O O O O Si O Si Si O O O Si O O Si O Si O Si O O O O Si O O Si O Si O O O O Si O O Si O O Si Si O O Si Si O Si Si O O O Hf O Hf O Hf Hf Hf Hf Hf O O O O O Hf O O O O O O O Hf O Hf O Hf O Hf O O Hf O Hf O Hf O O O Hf O O O O Hf O O O O O Hf O Hf Hf O O O Hf O Hf O O O O Hf O Hf O O O O Hg Hg Hg O O Hg O O O O Hg Hg O Hg O Hg O Hg O O Hg Hg O Hg", "tags": "011101100111100111110100110110010101000001100110000011000111101100001101111222121222221211121211222122211122121111222122121211211211111122222121111111111111111111111111", "positions_angstrom": [[8.967, 6.445, 8.534], [1.278, 1.88, 12.613], [1.533, 3.394, 12.147], [5.093, 6.775, 10.062], [9.405, 0.626, 8.42], [8.604, 5.563, 13.105], [9.261, 4.953, 10.64], [9.169, 3.607, 6.665], [5.308, 5.463, 5.706], [7.63, 2.712, 18.313], [9.303, 8.055, 13.566], [9.072, 6.596, 14.274], [3.571, 8.073, 12.34], [7.286, 8.563, 8.298], [1.901, 3.538, 7.947], [0.55, 0.472, 12.321], [7.622, 10.186, 13.107], [2.034, 4.344, 9.314], [8.956, 0.042, 9.89], [2.86, 9.423, 10.008], [4.008, 9.13, 7.787], [3.597, 4.759, 9.54], [6.119, 5.39, 8.139], [0.86, 5.498, 9.208], [7.29, 0.235, 10.173], [8.343, 9.504, 15.495], [3.455, 10.267, 8.782], [6.452, 4.714, 10.916], [3.242, 9.428, 11.577], [6.698, 5.622, 6.587], [3.082, 10.198, 5.625], [9.984, 0.568, 11.058], [2.336, 0.606, 7.958], [8.88, 9.59, 13.942], [7.866, 4.524, 6.24], [0.17, 4.132, 12.656], [9.377, 0.523, 6.793], [7.292, 7.122, 6.232], [1.704, 3.716, 6.344], [3.676, 7.601, 5.491], [1.979, 0.696, 6.364], [1.863, 10.016, 12.218], [5.913, 6.625, 12.552], [3.804, 6.419, 7.671], [4.608, 0.813, 9.305], [6.576, 3.414, 11.88], [5.868, 2.146, 11.185], [8.884, 2.026, 6.341], [8.414, 7.812, 9.208], [9.402, 3.874, 8.25], [4.685, 5.792, 8.862], [0.396, 0.261, 6.216], [1.612, 3.376, 10.529], [1.93, 2.622, 15.551], [2.661, 4.949, 5.782], [9.754, 5.168, 9.155], [0.123, 4.007, 5.983], [2.779, 4.164, 12.8], [8.957, 2.669, 17.39], [5.888, 3.704, 13.323], [7.604, 7.225, 10.535], [7.172, 8.71, 6.664], [9.183, 4.422, 12.141], [4.771, 10.245, 11.592], [8.358, 9.813, 6.295], [4.127, 9.036, 6.17], [3.829, 6.07, 6.088], [2.122, 2.226, 5.788], [6.342, 6.34, 11.032], [5.707, 0.683, 10.536], [5.762, 9.239, 5.998], [9.374, 8.953, 9.781], [7.794, 6.722, 15.291], [7.537, 3.217, 20.206], [1.793, 2.078, 20.551], [3.896, 9.447, 23.974], [0.394, 5.566, 25.454], [2.143, 1.611, 25.077], [4.086, 8.179, 19.331], [7.391, 4.203, 23.984], [5.647, 5.709, 21.199], [2.144, 6.863, 25.082], [9.134, 5.613, 23.502], [7.396, 8.011, 25.509], [9.132, 0.363, 23.491], [0.394, 8.009, 25.504], [9.434, 2.139, 20.606], [0.393, 4.2, 23.979], [8.739, 3.833, 16.239], [10.19, 0.024, 13.642], [7.443, 9.545, 21.76], [5.646, 8.333, 23.693], [0.59, 9.569, 16.929], [2.143, 5.612, 23.498], [5.633, 4.131, 19.904], [9.178, 9.739, 17.454], [7.391, 2.758, 25.506], [7.393, 9.449, 23.974], [9.14, 3.087, 23.69], [9.198, 5.808, 21.454], [9.143, 8.333, 23.69], [0.392, 9.448, 23.975], [7.388, 0.316, 25.448], [0.214, 4.399, 21.857], [7.318, 8.378, 19.774], [2.812, 7.085, 18.086], [9.139, 1.612, 25.076], [5.642, 3.086, 23.692], [2.284, 0.231, 21.244], [5.645, 5.615, 23.5], [7.101, 1.536, 21.176], [2.107, 4.512, 19.604], [0.414, 3.484, 20.0], [8.896, 9.877, 19.516], [3.895, 0.313, 25.447], [2.145, 3.084, 23.687], [0.394, 2.756, 25.499], [9.065, 0.346, 21.302], [5.641, 0.364, 23.488], [3.894, 8.008, 25.504], [3.75, 2.617, 18.232], [2.144, 8.333, 23.69], [7.376, 4.455, 21.878], [5.645, 6.862, 25.087], [10.407, 6.125, 15.066], [6.233, 9.338, 16.098], [5.641, 1.609, 25.077], [0.022, 7.144, 20.916], [9.055, 4.657, 19.803], [0.385, 0.316, 25.447], [5.605, 0.239, 21.439], [9.252, 7.506, 18.259], [3.595, 3.335, 20.229], [3.98, 5.352, 15.285], [4.0, 6.966, 20.992], [10.39, 3.011, 18.093], [7.39, 5.566, 25.464], [9.142, 6.864, 25.086], [3.89, 2.756, 25.506], [3.894, 4.2, 23.981], [2.141, 0.361, 23.494], [2.605, 9.549, 19.685], [3.893, 5.566, 25.456], [3.895, 9.654, 21.957], [3.782, 3.932, 16.7], [1.231, 0.88, 16.263], [6.285, 8.641, 12.848], [8.176, 3.147, 12.124], [0.4, 10.064, 21.756], [6.002, 5.747, 14.984], [4.536, 9.238, 17.424], [5.833, 7.001, 19.298], [4.173, 1.464, 20.831], [4.045, 4.397, 21.868], [0.812, 7.336, 18.437], [3.401, 7.494, 16.056], [9.064, 1.134, 16.88], [3.193, 6.111, 12.54], [5.642, 9.52, 19.85], [4.062, 0.671, 17.832], [5.124, 8.182, 14.957], [1.976, 6.681, 21.388], [5.762, 0.704, 15.835], [7.249, 8.931, 17.74], [5.879, 2.167, 14.564], [0.72, 4.239, 15.335], [7.484, 6.908, 21.177], [8.842, 5.658, 17.308]]}, "structure_after_r2SCAN": {"cell_angstrom": [10.5, 10.5, 31.0], "elements": "O O Si O O O O Si O O O Si O O O Si O Si Si O O O O O O O Si O Si Si O O O Si O O Si O Si O Si O O O O Si O O Si O Si O O O O Si O O Si O O Si Si O O Si Si O Si Si O O O Hf O Hf O Hf Hf Hf Hf Hf O O O O O Hf O O O O O O O Hf O Hf O Hf O Hf O O Hf O Hf O Hf O O O Hf O O O O Hf O O O O O Hf O Hf Hf O O O Hf O Hf O O O O Hf O Hf O O O O Hg Hg Hg O O Hg O O O O Hg Hg O Hg O Hg O Hg O O Hg Hg O Hg", "tags": "011101100111100111110100110110010101000001100110000011000111101100001101111222121222221211121211222122211122121111222122121211211211111122222121111111111111111111111111", "positions_angstrom": [[8.967, 6.445, 8.534], [1.342, 1.97, 12.633], [1.505, 3.498, 12.178], [5.057, 6.84, 10.03], [9.405, 0.626, 8.42], [8.758, 5.87, 13.058], [9.235, 4.938, 10.632], [9.169, 3.607, 6.665], [5.308, 5.463, 5.706], [8.3, 3.46, 18.779], [9.371, 8.323, 13.775], [9.352, 6.772, 14.293], [3.597, 8.209, 12.458], [7.286, 8.563, 8.298], [1.901, 3.538, 7.947], [0.569, 0.581, 12.342], [7.505, 10.28, 13.882], [2.039, 4.353, 9.317], [8.971, 0.051, 9.903], [2.904, 9.444, 10.045], [4.008, 9.13, 7.787], [3.606, 4.755, 9.531], [6.119, 5.39, 8.139], [0.86, 5.498, 9.208], [7.31, 0.235, 10.237], [8.908, 9.915, 15.936], [3.455, 10.267, 8.782], [6.37, 4.841, 10.952], [3.273, 9.527, 11.624], [6.698, 5.622, 6.587], [3.082, 10.198, 5.625], [9.994, 0.608, 11.067], [2.336, 0.606, 7.958], [9.032, 9.826, 14.313], [7.866, 4.524, 6.24], [0.11, 4.15, 12.682], [9.377, 0.523, 6.793], [7.292, 7.122, 6.232], [1.704, 3.716, 6.344], [3.676, 7.601, 5.491], [1.979, 0.696, 6.364], [1.861, 10.104, 12.215], [5.919, 6.83, 12.567], [3.804, 6.419, 7.671], [4.608, 0.813, 9.305], [6.479, 3.535, 11.911], [5.944, 2.233, 11.11], [8.884, 2.026, 6.341], [8.414, 7.812, 9.208], [9.402, 3.874, 8.25], [4.685, 5.792, 8.862], [0.396, 0.261, 6.216], [1.619, 3.432, 10.562], [2.525, 3.161, 15.88], [2.661, 4.949, 5.782], [9.754, 5.168, 9.155], [0.123, 4.007, 5.983], [2.704, 4.334, 12.843], [9.632, 3.317, 17.872], [5.635, 3.787, 13.259], [7.592, 7.272, 10.528], [7.172, 8.71, 6.664], [9.156, 4.578, 12.19], [4.781, 10.356, 11.639], [8.358, 9.813, 6.295], [4.127, 9.036, 6.17], [3.829, 6.07, 6.088], [2.122, 2.226, 5.788], [6.289, 6.47, 11.047], [5.71, 0.74, 10.549], [5.762, 9.239, 5.998], [9.381, 8.96, 9.773], [8.244, 6.699, 15.475], [8.16, 4.067, 20.649], [2.43, 2.984, 21.114], [4.516, 10.327, 24.451], [1.014, 6.446, 25.931], [2.763, 2.491, 25.555], [4.65, 9.13, 20.081], [8.011, 5.083, 24.461], [6.268, 6.569, 21.69], [2.764, 7.743, 25.559], [9.754, 6.493, 23.98], [8.016, 8.891, 25.986], [9.752, 1.243, 23.968], [1.014, 8.889, 25.982], [10.064, 2.964, 21.116], [1.014, 5.08, 24.457], [9.515, 4.475, 16.695], [10.192, 0.261, 13.671], [8.04, 10.409, 22.231], [6.267, 9.213, 24.17], [1.186, 10.196, 17.377], [2.763, 6.492, 23.976], [6.262, 4.992, 20.362], [9.762, 10.377, 17.886], [8.011, 3.638, 25.984], [8.013, 10.329, 24.452], [9.76, 3.967, 24.168], [9.811, 6.639, 21.915], [9.763, 9.213, 24.167], [1.013, 10.328, 24.453], [8.008, 1.196, 25.926], [0.83, 5.259, 22.32], [7.868, 9.255, 20.3], [3.511, 7.868, 18.823], [9.759, 2.492, 25.554], [6.262, 3.966, 24.17], [2.885, 1.126, 21.744], [6.265, 6.495, 23.978], [7.739, 2.394, 21.63], [2.709, 5.349, 20.036], [1.03, 4.306, 20.476], [9.515, 10.617, 19.958], [4.515, 1.193, 25.924], [2.765, 3.964, 24.165], [1.014, 3.636, 25.977], [9.689, 1.164, 21.758], [6.261, 1.244, 23.966], [4.514, 8.888, 25.982], [4.329, 3.402, 18.703], [2.764, 9.213, 24.167], [8.002, 5.306, 22.333], [6.265, 7.742, 25.564], [10.835, 6.383, 14.758], [6.759, 10.005, 16.564], [6.262, 2.489, 25.554], [0.61, 7.982, 21.323], [9.687, 5.483, 20.238], [1.006, 1.196, 25.924], [6.224, 1.16, 21.932], [9.954, 8.168, 18.507], [4.213, 4.209, 20.698], [4.343, 5.809, 15.505], [4.599, 7.844, 21.654], [11.053, 3.613, 18.61], [8.01, 6.446, 25.942], [9.762, 7.744, 25.563], [4.51, 3.636, 25.984], [4.514, 5.08, 24.458], [2.761, 1.241, 23.972], [3.14, 10.495, 20.144], [4.514, 6.446, 25.933], [4.515, 10.492, 22.382], [4.241, 4.552, 17.076], [1.825, 1.465, 16.674], [6.461, 8.689, 13.146], [8.063, 3.382, 12.318], [1.015, 10.922, 22.238], [6.348, 6.088, 15.29], [5.145, 10.03, 17.963], [6.363, 7.889, 19.901], [4.791, 2.348, 21.317], [4.663, 5.252, 22.331], [1.478, 8.066, 18.902], [4.274, 7.953, 16.917], [9.659, 1.781, 17.327], [3.139, 6.278, 12.654], [6.248, 10.452, 20.326], [4.69, 1.459, 18.342], [5.731, 8.613, 15.578], [2.546, 7.521, 21.884], [6.356, 1.385, 16.246], [7.823, 9.643, 18.212], [6.002, 2.526, 14.726], [1.223, 4.637, 15.376], [8.117, 7.764, 21.652], [9.628, 6.328, 17.612]]}, "run_times": ["melt and quench of 2 cells with the learned potential PET-MAD, 64 runs (168 atoms): 2,185 to 7,542 s each on 4 vCPUs (AMD EPYC, Intel Xeon).", "r²SCAN relaxation, 117 runs (168 atoms): 182 to 1,627 s each on 16 vCPUs (AMD EPYC, Intel Xeon).", "HSE06 single point, 3 runs (168 atoms): 560 to 1,955 s each on 16 vCPUs (AMD EPYC, Intel Xeon)."]}